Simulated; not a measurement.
{"kind": "a ferroelectric domain wall in a random alloy", "material": "Al₀.₀₈₃In₀.₉₁₇N", "phase": "wurtzite (P6₃mc), whose non-polar parent has flat hexagonal layers. That phase is assumed, and needn't be the stable one, nor switch in practice", "condition": "on its own relaxed lattice", "wall": "180° wall on (10-10), the zigzag inversion boundary IDB*", "method": "Plane-wave PAW DFT at 0 K, with no applied field and no zero-point energy, in the DFT code, whose builds are named with the runs below. The main method is r²SCAN+rVV10, on whose forces the structures were relaxed. The periodic cell has 216 sites and two walls, and is 27 Å long. It holds one random arrangement (number 1), with the guests spread evenly over the planes, and its lattice is the single domain's, relaxed in the host's shape. The wall's energy is the mean of four walls, from two cells in which the domains have changed places, so that the alloy's local preference for either domain cancels. One wall was then put at four places, 3.0 Å apart, which climbing elastic bands join, with the wall held flat, so that all the rows of atoms in one plane reverse together. A wall that moves row by row meets lower barriers. The learned potential PET-MAD proposed starts and steps. It relaxed 6 shaken copies of each single domain, 11 of each place of the wall and several starting paths for each band, and DFT tried the lowest. A copy of a single domain in which a row had reversed wasn't counted, though in a rich alloy one can be lower. The values in r²SCAN, PBEsol, LDA and HSE06 are single points on the main method's structures, stretched as each one's lattice of the pure host is, which tend to agree better than separate relaxations would. In a rich alloy the pure host's stretch leaves the other methods under stress. The DFT code's energies are on a shifted 2×2×1 k-mesh, at a cutoff of 540 eV (510 in HSE06). Its search for lower electronic states was on for each of those points, which were closed shells, without spin.", "numerical_checks": "One arrangement in a small cell is only a sample. Along one series of AlScN the wall's energy strayed from a smooth trend by up to about 20%. Barriers hold only for the cell that is named, since in AlN eight lone defects' effects on one changed by 100% of their mean size, on average, in a cell of twice the area.", "series": ["The 180° wall on (10-10), the zigzag inversion boundary IDB*, in AlN alloyed with In, in arrangement 1, changing the share of its Al that is replaced", "The 180° wall on (10-10), the zigzag inversion boundary IDB*, in AlN with about 92% of its Al replaced, in arrangement 1, changing the guests"], "lab_check": "No measured barrier or binding energy was found, nor any directly measured wall energy, so those are unchecked. The main method met five of six marks on walls' structure and gap, which were set beforehand. At GaN's (10-10) wall one domain's Ga layers lie 7.5 pm along c from the other's N layers, against a measured 8 ± 1 (7% less), and the wall expands by 4.7 pm, against 0 ± 4, which is the miss (1.7% of the planes' spacing; Labat et al., doi:10.1021/acsnano.5b03857). That plane is lower than (11-20), as is seen. The gap there is unchanged within 0.4%, where luminescence suggests a fall of 0.55% (arXiv:1607.04036). That met its mark only barely, so small changes of a gap shouldn't be trusted. In GaN with 31% Sc, the steps between facing columns are 2% larger for the metals, and 15% smaller for N, than those imaged in a film that its authors modelled at that share (arXiv:2312.08645).", "wall_energy_mJ_per_m2": {"r²SCAN+rVV10": 242, "r²SCAN": 228, "PBEsol": 217, "LDA": 234, "HSE06": 216}, "mean_barrier_of_the_three_steps_in_both_directions_mJ_per_m2": {"r²SCAN+rVV10": 410, "r²SCAN": 409, "PBEsol": 388, "LDA": 409, "HSE06": 415}, "agreement": "The methods agree on the sign of the wall's energy, and span 11% of the largest value. The methods agree on the sign of the mean barrier to one step of the wall, and span 7% of the largest value.", "frame": "The wall lies in the xy plane, with the domain A above it and B below, and a step moves it upwards, so that B grows. From the non-polar parent, A's cations are shifted against its anions towards +x, and B's towards −x, and at a 90° wall both towards +z as well. A row is a line of atoms along x.", "steps": [{"band": 1, "cations_in_the_rows_that_reverse": {"In": 11, "Al": 1}, "barrier_upwards_and_downwards_eV": {"r²SCAN+rVV10": [3.08, 2.863], "r²SCAN": [3.075, 2.869], "PBEsol": [2.927, 2.735], "LDA": [3.034, 2.839], "HSE06": [3.104, 2.926]}}, {"band": 2, "cations_in_the_rows_that_reverse": {"In": 11, "Al": 1}, "barrier_upwards_and_downwards_eV": {"r²SCAN+rVV10": [2.892, 3.098], "r²SCAN": [2.897, 3.09], "PBEsol": [2.762, 2.942], "LDA": [2.866, 3.049], "HSE06": [2.953, 3.112]}}, {"band": 3, "cations_in_the_rows_that_reverse": {"In": 11, "Al": 1}, "barrier_upwards_and_downwards_eV": {"r²SCAN+rVV10": [3.165, 3.104], "r²SCAN": [3.158, 3.105], "PBEsol": [3.004, 2.953], "LDA": [3.112, 3.06], "HSE06": [3.181, 3.15]}}], "in_r²SCAN+rVV10": {"lattice_Å": {"a": 3.498, "c": 5.648}, "shift_between_the_domains_as_a_share_of_the_pure_host's": 1.161, "wall's_area_in_the_cell_Å2": 118.5, "pure_host's_wall_energy_mJ_per_m2": 257, "bonds_and_charges": {"about": "An ion's neighbours are the counter-ions within 1.27 times the mean of its three shortest bonds.", "in_a_single_domain": {"In": {"ions_by_number_of_neighbours": {"4": 99}, "shortest_mean_longest_bond_Å": [2.126, 2.156, 2.226], "least_and_most_Bader_charge": [1.54, 1.56]}, "N": {"least_and_most_Bader_charge": [-1.99, -1.55]}, "Al": {"ions_by_number_of_neighbours": {"4": 9}, "shortest_mean_longest_bond_Å": [1.906, 1.926, 1.965], "least_and_most_Bader_charge": [2.48, 2.49]}}, "within_2.9_Å_of_the_walls": {"In": {"ions_by_number_of_neighbours": {"4": 44}, "shortest_mean_longest_bond_Å": [2.107, 2.151, 2.242], "least_and_most_Bader_charge": [1.53, 1.58]}, "N": {"least_and_most_Bader_charge": [-1.99, -1.55]}, "Al": {"ions_by_number_of_neighbours": {"4": 4}, "shortest_mean_longest_bond_Å": [1.898, 1.919, 1.945], "least_and_most_Bader_charge": [2.48, 2.49]}}}}, "gap_on_the_k-mesh,_which_misses_Γ,_in_a_single_domain_and_with_the_walls_eV": {"r²SCAN+rVV10": [1.39, 1.41], "HSE06": [1.99, 2.01]}, "structure_in_r²SCAN+rVV10": {"about": "The atoms within 2.9 Å of the plane where the domains were joined, in Å.", "cell": [[11.295, 0.0, 0.0], [0.0, 10.494, 0.0], [-0.047, 1.753, 27.373]], "atoms": ["In -0.366 6.952 -2.080", "N 3.138 6.979 -2.089", "In -0.413 0.036 -2.025", "N 3.189 0.004 -2.065", "In -0.425 3.501 -2.064", "N 3.183 3.511 -2.104", "In 5.300 6.949 -1.986", "N 8.771 6.947 -2.021", "In 5.333 0.013 -2.031", "N 8.719 0.184 -1.932", "In 5.335 3.526 -2.008", "N 8.702 3.349 -1.947", "In 2.504 8.742 -1.085", "N 0.291 8.736 -1.103", "In 2.523 1.765 -1.090", "N 0.355 1.778 -1.102", "In 2.504 5.232 -1.050", "N 0.297 5.223 -1.053", "In 8.156 8.780 -1.065", "N 5.962 8.735 -1.058", "Al 8.066 1.762 -1.071", "N 6.142 1.761 -1.131", "In 8.092 5.188 -0.986", "N 5.876 5.237 -0.823", "In 0.306 8.731 1.057", "N 2.518 8.726 1.066", "In 0.324 1.773 1.042", "N 2.536 1.774 1.058", "In 0.300 5.239 1.088", "N 2.470 5.237 1.090", "In 5.951 8.694 1.077", "N 8.146 8.759 1.090", "In 6.002 1.796 1.010", "N 8.215 1.762 0.840", "Al 6.032 5.239 1.086", "N 7.955 5.224 1.170", "In 3.170 10.500 2.054", "N -0.338 10.505 2.033", "In 3.236 3.517 2.062", "N -0.383 3.491 2.068", "In 3.215 6.967 2.056", "N -0.371 6.993 2.074", "In 8.808 10.557 2.011", "N 5.337 10.518 2.028", "In 8.770 3.449 2.041", "N 5.410 3.653 1.953", "In 8.777 6.980 2.057", "N 5.380 6.808 1.957"]}, "run_times": ["r²SCAN+rVV10 relaxation of the unit cell, with starts or steps proposed by the learned potential PET-MAD, and its Berry phases (4 atoms): 26 s on 8 vCPUs (AMD EPYC).", "r²SCAN+rVV10 relaxations and elastic bands of a clean wall in the DFT code, with starts or steps proposed by the learned potential PET-MAD (36 atoms): 259 s on 8 vCPUs (AMD EPYC).", "r²SCAN+rVV10 single points, with a search for lower electronic states (36 atoms): 39 s on 8 vCPUs (AMD EPYC).", "r²SCAN+rVV10 relaxations of the alloy's two single domains, in the DFT code, with starts or steps proposed by the learned potential PET-MAD (216 atoms): 698 s on 16 vCPUs (AMD EPYC).", "r²SCAN+rVV10 relaxations of the alloy with the wall at one place, in the DFT code, with starts or steps proposed by the learned potential PET-MAD, 5 runs (216 atoms): 316 to 595 s each on 16 vCPUs (AMD EPYC).", "r²SCAN+rVV10 elastic bands of one step of the wall, in the DFT code, with starts or steps proposed by the learned potential PET-MAD, 3 runs (216 atoms): 2,941 to 6,285 s each on 16 vCPUs (AMD EPYC, Intel Xeon).", "r²SCAN+rVV10 single points, with a search for lower electronic states (216 atoms): 1,095 s on 16 vCPUs (AMD EPYC).", "r²SCAN relaxation of the unit cell, with starts or steps proposed by the learned potential PET-MAD, and its Berry phases (4 atoms): 22 s on 8 vCPUs (AMD EPYC).", "r²SCAN single points, with a search for lower electronic states (216 atoms): 926 s on 16 vCPUs (AMD EPYC).", "PBEsol relaxation of the unit cell, with starts or steps proposed by the learned potential PET-MAD, and its Berry phases (4 atoms): 20 s on 8 vCPUs (AMD EPYC).", "PBEsol single points, with a search for lower electronic states (216 atoms): 753 s on 16 vCPUs (AMD EPYC).", "LDA relaxation of the unit cell, with starts or steps proposed by the learned potential PET-MAD, and its Berry phases (4 atoms): 17 s on 8 vCPUs (AMD EPYC).", "LDA single points, with a search for lower electronic states (216 atoms): 730 s on 16 vCPUs (AMD EPYC).", "HSE06 relaxation of the unit cell, with starts or steps proposed by the learned potential PET-MAD (4 atoms): 19 s on 8 vCPUs (AMD EPYC).", "HSE06 single points, with a search for lower electronic states (216 atoms): 271 s on one H200."]}